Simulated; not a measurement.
{"formula": "VSe2", "space_group": "P-6m2", "property": "relaxed structure and formation energy", "method": {"name": "r²SCAN+rVV10", "program": "dft", "known_error": "On layered crystals in our tests, it missed measured formation enthalpies by 0.08 eV per atom and volumes by 1.9% on average. Its competing phases and elements may have used any of our builds. Put on one zero, their energies agreed within 0.13 meV per atom in nine of ten, but about one magnetic run in fifty ended in another state."}, "notes": ["The hull is built from a list of measured and predicted phases of these elements, in the same method. Most of those were relaxed by a learned potential and then loosely by DFT, which in a few left the potential's cell as it was.", "In our tests the cohesive energies of 22 transition metals missed by 0.4 eV per atom on average, and a compound carries its elements' errors in proportion.", "A label such as V1 counts that element's sites, in the structure's order.", "The formation energy is relative to bcc V and trigonal Se.", "r²SCAN+rVV10 can choose the wrong magnetic order, or give one to a crystal that really has none."], "caution": "Some of these results are doubtful; see the notes after them.", "structure": {"cell": {"a": 3.337, "c": 25.547}, "sites": [["V", "1a", 0, 0, 0], ["V", "1d", "1/3", "2/3", 0.5], ["V", "2g", 0, 0, 0.2498], ["Se", "2g", 0, 0, 0.4381], ["Se", "2h", "1/3", "2/3", 0.0619], ["Se", "2i", "2/3", "1/3", 0.188], ["Se", "2i", "2/3", "1/3", 0.3118]], "relaxed_in": "r²SCAN+rVV10", "before_relaxation": {"source": "a guess, made by putting other elements into a known structure and scaling its cell", "space_group": "P-6m2", "cell": {"a": 3.416, "c": 25.066}, "sites": [["V", "1a", 0, 0, 0], ["V", "1d", "1/3", "2/3", 0.5], ["V", "2g", 0, 0, 0.25], ["Se", "2g", 0, 0, 0.432], ["Se", "2h", "1/3", "2/3", 0.066], ["Se", "2i", "2/3", "1/3", 0.185], ["Se", "2i", "2/3", "1/3", 0.318]]}}, "values": {"formation_energy_eV_per_atom": -0.851, "energy_above_hull_meV_per_atom": 6, "cohesive_energy_eV_per_atom": 4.3, "band_gap_eV": 0.27, "gap_is_direct": false, "least_direct_gap_eV": 0.54, "density_g_per_cm3": 5.63, "volume_Å3_per_atom": 20.53, "magnetic_order": "ferrimagnetic", "kind_of_order_is_decided_in_this_method": false, "net_moment_μB_per_formula_unit": 0.0, "dimensions_of_bonding": 2, "is_polar": false, "nearest_neighbours_Å": {"V–Se": 2.49}, "neighbours": {"V1, V2 and V3": "6 Se at 2.49 Å and 6 V at 3.34 Å [VSe₆ trigonal prism]", "Se1, Se2, Se3 and Se4": "3 V at 2.49 Å"}, "lowest_mixture_of_other_formulas": [{"formula": "V5Se8", "space_group": "C2/m", "share_of_atoms": 0.747, "formation_energy_eV_per_atom": -0.987, "structure_is_from": "the Materials Project"}, {"formula": "V2Se9", "space_group": "C2/c", "share_of_atoms": 0.253, "formation_energy_eV_per_atom": -0.471, "structure_is_from": "the Materials Project"}], "energy_above_that_mixture_meV_per_atom": 6}, "notes_on_the_results": {"notes": ["DFT reaches this structure both by itself and after a learned potential has taken the relaxation's first steps. No distortion of lower symmetry was looked for, except any that an order of spins or orbitals brings, so the crystal may be unstable against one.", "Through its 6 Se, each V shares edges with 6 V.", "The strongest bonds, judged by their lengths, form layers, and the shortest contact between those is Se–Se at 3.75 Å.", "Another structure of this formula, one built by analogy with a form of TaSe₂, in space group R3m, is level with the crystal, and has nearly the same volume.", "Another structure of this formula, one from the Materials Project in space group P-3m1, lies 5 meV per atom above the crystal, which counts as a tie, and has nearly the same volume.", "The magnetic order is undecided, since the lowest states are too close to rank with confidence. Its opposed V moments are equal, as in an antiferromagnet, and it counts as ferrimagnetic only because no symmetry relates their sites.", "The band gap is indirect, from Γ to H. Both edges of the gap belong to the spin of the positive moments. The least direct gap within one spin lies at K.", "Calculated moments can open a gap as narrow as this crystal's in one that is really a metal, as r²SCAN's do in TaSe₂, though a real gap may also be wider."]}, "run_times": {"relaxation_and_ground_state": ["The learned potential PET-OMat, first guess at the structure, which DFT may not use (12 atoms): 15 s on 4 vCPUs (AMD EPYC).", "r²SCAN+rVV10 single point, 8 runs (12 atoms): from 11 s (64 k-points, light settings) to 21 s (64 k-points, spin-polarised, light settings) on 4 vCPUs (Intel Xeon), summing to 2.2 min.", "r²SCAN+rVV10 single point, 7 runs (spin-polarised): from 15 s (24 atoms, 32 k-points, light settings) to 35 s (48 atoms, 16 k-points, light settings) on 16 vCPUs (Intel Xeon), summing to 2.8 min.", "r²SCAN+rVV10 relaxation, 5 runs (12 atoms, spin-polarised): from 11 s (242 k-points, 2 steps) to 47 s (162 k-points, 5 steps) on 16 vCPUs, summing to 1.9 min.", "r²SCAN+rVV10 single point with band energies, 3 runs (12 atoms, 242 k-points, spin-polarised): from 18 s (bands at 12 k-points) to 45 s (bands at 79 k-points) on 16 vCPUs (Intel Xeon), summing to 82 s.", "Together these used 1.8 vCPU-hours."]}}